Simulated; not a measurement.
{"formula": "C6H15Cl3N3Sc", "space_group": "P2_1/m", "property": "electric field gradients and quadrupole couplings", "method": {"name": "r²SCAN+rVV10", "program": "dft", "known_error": "In our tests on 74 crystals, 83 quadrupole couplings of various elements lay typically 10% from the measured ones, and within 25% four times in five, though small ones can be far off."}, "notes": ["The gradients are for atoms at rest. Vzz is the tensor's principal value of largest size. A coupling is the size of eQVzz/h, for the isotope's tabulated quadrupole moment Q (Stone, IAEA, INDC(NDS)-0833, 2021). A site's number counts its element's sites in the structure's order.", "Our tests had no ²H, and no ¹⁴N in a molecule. Where water or a CH₃, NH₃ or NH₄ group turns, a measured coupling is an average, and can be far smaller.", "The remaining notes are on the crystal's structure and ground state.", "In a crystal of molecules, the gap in r²SCAN+rVV10 was typically 35 to 45% narrower than by G₀W₀ in our tests."], "values": {"sites": {"N1": {"Vzz_1e21_V_per_m2": -9.22, "asymmetry": 0.02, "isotope": "14N", "quadrupole_coupling_size_MHz": 4.56, "highest_NQR_line_MHz": 3.44}, "N2": {"Vzz_1e21_V_per_m2": -9.16, "asymmetry": 0.04, "isotope": "14N", "quadrupole_coupling_size_MHz": 4.53, "highest_NQR_line_MHz": 3.44}, "H1": {"Vzz_1e21_V_per_m2": 2.63, "asymmetry": 0.08, "isotope": "2H", "quadrupole_coupling_size_MHz": 0.182, "highest_NQR_line_MHz": 0.14}, "H2": {"Vzz_1e21_V_per_m2": 2.47, "asymmetry": 0.02, "isotope": "2H", "quadrupole_coupling_size_MHz": 0.171, "highest_NQR_line_MHz": 0.129}, "H3": {"Vzz_1e21_V_per_m2": 2.72, "asymmetry": 0.06, "isotope": "2H", "quadrupole_coupling_size_MHz": 0.188, "highest_NQR_line_MHz": 0.144}, "H4": {"Vzz_1e21_V_per_m2": 2.72, "asymmetry": 0.09, "isotope": "2H", "quadrupole_coupling_size_MHz": 0.188, "highest_NQR_line_MHz": 0.145}, "H5": {"Vzz_1e21_V_per_m2": 2.58, "asymmetry": 0.06, "isotope": "2H", "quadrupole_coupling_size_MHz": 0.178, "highest_NQR_line_MHz": 0.136}, "H6": {"Vzz_1e21_V_per_m2": 2.76, "asymmetry": 0.07, "isotope": "2H", "quadrupole_coupling_size_MHz": 0.191, "highest_NQR_line_MHz": 0.146}, "H7": {"Vzz_1e21_V_per_m2": 2.67, "asymmetry": 0.07, "isotope": "2H", "quadrupole_coupling_size_MHz": 0.184, "highest_NQR_line_MHz": 0.141}, "H8": {"Vzz_1e21_V_per_m2": 2.46, "asymmetry": 0.03, "isotope": "2H", "quadrupole_coupling_size_MHz": 0.17, "highest_NQR_line_MHz": 0.129}, "H9": {"Vzz_1e21_V_per_m2": 2.74, "asymmetry": 0.06, "isotope": "2H", "quadrupole_coupling_size_MHz": 0.189, "highest_NQR_line_MHz": 0.145}, "Sc": {"Vzz_1e21_V_per_m2": 1.36, "asymmetry": 0.12, "isotope": "45Sc", "quadrupole_coupling_size_MHz": 7.22, "highest_NQR_line_MHz": 1.54}, "C1": {"Vzz_1e21_V_per_m2": 3.14, "asymmetry": 0.07}, "C2": {"Vzz_1e21_V_per_m2": -2.92, "asymmetry": 0.58}, "C3": {"Vzz_1e21_V_per_m2": -3.01, "asymmetry": 0.54}, "C4": {"Vzz_1e21_V_per_m2": 3.24, "asymmetry": 0.06}, "Cl1": {"Vzz_1e21_V_per_m2": 3.54, "asymmetry": 0.23, "Vzz_axis": "towards a neighbouring Sc", "isotope": "35Cl", "quadrupole_coupling_size_MHz": 6.99, "highest_NQR_line_MHz": 3.53}, "Cl2": {"Vzz_1e21_V_per_m2": 3.45, "asymmetry": 0.11, "Vzz_axis": "towards a neighbouring Sc", "isotope": "35Cl", "quadrupole_coupling_size_MHz": 6.81, "highest_NQR_line_MHz": 3.41}}}, "structure": {"cell": {"a": 7.365, "b": 11.963, "c": 7.981, "beta": 119.34}, "sites": [["N", "2e", 0.2187, 0.25, 0.4902], ["N", "4f", 0.4811, 0.1533, 0.7442], ["H", "2e", 0.0876, 0.25, 0.1873], ["H", "2e", 0.7143, 0.25, 0.723], ["H", "2e", 0.7231, 0.25, 0.9518], ["H", "4f", 0.0545, 0.6758, 0.7193], ["H", "4f", 0.2494, 0.076, 0.4956], ["H", "4f", 0.3309, 0.5545, 0.0165], ["H", "4f", 0.3011, 0.5264, 0.2198], ["H", "4f", 0.4414, 0.1493, 0.4597], ["H", "4f", 0.4703, 0.5183, 0.7849], ["Sc", "2e", 0.2346, 0.25, 0.7909], ["C", "2e", 0.0388, 0.25, 0.2969], ["C", "2e", 0.6213, 0.25, 0.7968], ["C", "4f", 0.3491, 0.1496, 0.5347], ["C", "4f", 0.4135, 0.5477, 0.1727], ["Cl", "2e", 0.4572, 0.25, 0.1314], ["Cl", "4f", 0.0149, 0.0904, 0.7132]], "relaxed_in": "r²SCAN+rVV10", "starting_structure": "a measured one from the Crystallography Open Database"}, "ground_state": {"method": "r²SCAN+rVV10", "program": "dft", "energy_above_hull_meV_per_atom": 160, "magnetic_order": "none"}, "notes_on_the_results": {"notes": ["By Löwdin's projections, Cl1's p orbital along the axis of Vzz holds 1.80 electrons, and the two across it 1.89 each on average; Cl2's p orbital along the axis of Vzz holds 1.79 electrons, and the two across it 1.89 each on average. These counts move charge from anions to cations, so they compare only between sites with like neighbours, and to about 0.03 electron. In our tests an imbalance of under 0.2 electron followed the gradient poorly."]}, "run_times": {"this_property": ["r²SCAN+rVV10 single point with electric field gradients (56 atoms, 60 k-points): 25 s on 16 vCPUs (Intel Xeon).", "r²SCAN+rVV10 single point (56 atoms, 60 k-points): 35 s on 16 vCPUs (Intel Xeon).", "Together these used 16 vCPU-minutes."]}}